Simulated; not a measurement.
{"material": "amorphous SiO₂/largely crystalline HfO₂ with an oxide layer of 75% Lu and 25% Ti", "family": "dipole layers between amorphous silica and largely crystalline hafnia", "design": {"dopant": "Lu", "codopant": "Ti", "share": 25}, "added_cations_1e14_per_cm2": {"Lu": 5.44, "Ti": 1.81}, "method": "Learned potentials made this structure. NEP89 quenched the two films, and PET-MAD relaxed them, and then, with every mass set to 25 u, melted the middle of the stack at 5000 K, held it at 3200 K for 4.5 ps, cooled it to 1400 K in 9 ps and then to 100 K, and relaxed it. r²SCAN at 500 eV (PAW, Γ point, dipole correction) then relaxed it for up to 12 steps, towards 0.12 eV/Å. Atoms tagged 0 stayed where the potentials put them, and those tagged 2 moved as one body. The undoped stacks' and crystalline oxides' values were calculated beforehand in the DFT code, with the same PAW files. A threshold shift is the vacuum step of a blank, which is the same stack with a layer of HfO₂, less this stack's.", "check_against_measurements": "This method missed its check: for six elements, differences between mean shifts were 0.32 V off, where 0.25 was allowed and predicting no change gives 0.44. That supports a large change's direction, and not its size. The other quantities are unchecked. No measured shift was compared for Lu. Measured with Ti alone, in other stacks: about +0.25 V for 1 nm of its oxide (Maeng et al., Applied Physics Letters 96, 082905, 2010).", "limits": "There is no silicon channel, gate metal or fixed charge, and the layer was put at the interface by hand. The potentials have no explicit long-range electrostatics. PET-MAD's energies favour large dipoles more than r²SCAN's do, so it probably exaggerates differences between layers. The slab's free faces can set its gap. The melt's height is fixed by an assumed volume for each oxide, which the added thickness mostly repeats.", "note": "This is one small glass. Its step scatters from glass to glass by 0.6 to 1.2 V, depending on the layer, so only the mean of many is a prediction. A state's shares are as the DFT code divides it among the atoms, and another division would give other shares.", "zero_of_the_shifts": "The blank only adds HfO₂ to HfO₂, which should shift nothing, yet its vacuum step lies 0.26 ± 0.05 V from that of the stack with no layer, for an unknown cause. So the zero of these shifts is unsure by about that much, and those from the blank were mostly more negative than the measured ones. This layer's mean shift is negative from the blank and positive from the stack with no layer, so the calculation doesn't show which way it moves a threshold.", "threshold_shift_of_all_cells_V": {"mean": -0.221, "standard_error": 0.071, "cells": 128, "mean_from_the_stack_with_no_layer": 0.044}, "r2SCAN": {"vacuum_step_hafnia_less_silica_eV": -1.063, "slab_gap_eV": 2.309, "highest_filled_state_shares": {"O": 0.87, "Si": 0.0, "Hf": 0.01, "Lu": 0.11, "Ti": 0.0}, "lowest_empty_state_shares": {"O": 0.19, "Si": 0.02, "Hf": 0.0, "Lu": 0.01, "Ti": 0.78}, "threshold_shift_V": -0.597, "largest_force_left_eV_per_angstrom": 0.089, "dopants": {"Lu": {"effective_coordination_number": 4.88, "oxygen_bond_angstrom": 2.193, "share_of_its_oxygens_on_Si": 0.61, "share_of_its_oxygens_on_Hf": 0.43}, "Ti": {"effective_coordination_number": 4.01, "oxygen_bond_angstrom": 1.867, "share_of_its_oxygens_on_Si": 0.8, "share_of_its_oxygens_on_Hf": 0.1}}, "Si_O_Si_bridges": 38, "oxygens_on_one_Si": 20, "O_O_bonds": 0}, "structure_from_the_learned_potentials": {"cell_angstrom": [10.5, 10.5, 29.0], "elements": "O O O O O O Si O O O O Si O Si O O O O O O Si Si O O O Si O O Si Si O O Si O O O Si Si O O O Si O Si O Si O O O O O Si Si Si O O Si Si O Si O Si O Si O O O Si O O O Si O Hf Hf O O Hf O Hf Hf O O Hf O O Hf O O O O O Hf Hf Hf O O O O O O Hf O Hf O O O Hf O Hf O Hf Hf Hf O O Hf O O O O O O Hf O O O O O O O O Hf O O O Hf Hf O O Hf Hf O O O O Lu O O O Lu O O Lu Ti O Ti O O Lu Lu Lu O O O", "tags": "011100101001001010101011100101000010110010110100011001110010010011011101122211221122222221111111222122221222111221111121211112221121122121222111111111111111111111111", "positions_angstrom": [[5.513, 0.102, 5.624], [9.401, 0.769, 9.88], [0.153, 6.09, 12.335], [6.317, 7.164, 10.413], [1.048, 9.253, 6.388], [4.401, 6.578, 8.512], [4.362, 3.431, 9.726], [0.268, 1.223, 5.583], [7.983, 2.948, 10.331], [9.171, 1.807, 7.569], [7.974, 6.078, 5.455], [3.621, 1.518, 11.725], [6.774, 4.021, 6.433], [9.333, 6.546, 8.196], [7.946, 1.067, 12.13], [2.059, 8.61, 8.701], [9.387, 6.459, 9.829], [5.366, 3.629, 8.515], [1.194, 4.184, 11.174], [2.837, 3.448, 9.074], [5.108, 7.689, 9.476], [8.251, 4.642, 6.233], [4.41, 4.521, 10.957], [7.523, 5.721, 12.262], [3.549, 2.795, 12.894], [6.03, 10.327, 8.638], [4.247, 4.987, 6.47], [6.702, 0.407, 9.996], [10.263, 1.562, 8.721], [2.339, 8.216, 10.254], [8.074, 7.434, 7.642], [4.642, 2.486, 6.216], [9.298, 1.867, 5.949], [9.106, 3.44, 5.511], [10.137, 8.526, 13.716], [2.879, 0.58, 6.123], [7.962, 1.347, 10.502], [1.588, 5.662, 11.765], [4.71, 0.629, 8.097], [7.489, 8.835, 5.528], [4.131, 0.22, 12.413], [4.408, 0.924, 6.507], [2.087, 6.598, 10.553], [2.396, 10.07, 14.869], [7.22, 0.104, 7.584], [8.001, 6.115, 16.441], [5.75, 8.758, 8.401], [9.016, 5.047, 7.623], [2.831, 7.26, 6.567], [1.457, 0.807, 14.373], [1.281, 8.979, 11.151], [1.318, 0.357, 6.503], [1.547, 7.996, 7.294], [1.682, 3.026, 10.139], [5.605, 7.315, 18.938], [2.784, 5.375, 12.835], [7.268, 7.373, 6.208], [4.265, 6.544, 6.89], [2.762, 8.784, 14.024], [5.257, 3.793, 6.902], [1.049, 0.831, 8.04], [4.021, 4.368, 12.531], [5.643, 7.14, 6.248], [7.098, 10.354, 5.972], [4.623, 2.067, 10.557], [3.966, 8.395, 10.403], [0.276, 7.023, 7.576], [8.156, 2.09, 13.395], [5.192, 4.804, 13.531], [0.271, 2.938, 9.368], [8.124, 0.929, 5.311], [6.78, 7.226, 11.991], [8.834, 2.073, 19.478], [0.399, 2.02, 23.258], [0.4, 7.275, 23.257], [5.652, 3.174, 23.68], [6.953, 5.465, 15.348], [7.375, 6.115, 19.533], [9.154, 8.425, 23.681], [9.151, 9.86, 22.153], [0.149, 1.051, 19.674], [9.147, 10.034, 19.982], [2.145, 8.423, 23.683], [7.399, 7.277, 23.262], [7.399, 0.771, 21.672], [3.899, 0.771, 21.67], [2.15, 4.609, 22.16], [5.65, 8.424, 23.689], [9.15, 5.983, 23.63], [5.693, 4.995, 20.06], [4.0, 9.775, 18.073], [9.019, 7.371, 19.466], [3.973, 6.066, 19.528], [2.018, 9.145, 18.242], [7.253, 0.751, 19.568], [7.874, 5.1, 17.763], [7.403, 3.497, 21.865], [3.9, 6.022, 21.675], [0.403, 6.014, 21.677], [2.392, 7.476, 19.373], [0.401, 3.488, 21.868], [3.899, 7.273, 23.261], [5.647, 0.733, 23.627], [2.149, 9.858, 22.152], [1.678, 2.504, 16.29], [0.4, 8.738, 21.858], [2.152, 5.981, 23.631], [5.651, 4.614, 22.156], [0.227, 10.451, 18.015], [5.72, 8.681, 17.412], [0.67, 2.737, 18.85], [5.649, 9.862, 22.157], [9.154, 4.612, 22.159], [9.39, 3.642, 18.256], [4.775, 7.76, 16.029], [7.554, 7.525, 17.189], [0.477, 6.335, 19.444], [5.776, 1.905, 19.156], [2.148, 3.17, 23.688], [0.418, 7.823, 17.875], [3.9, 3.496, 21.871], [8.95, 1.034, 14.349], [0.431, 5.041, 17.964], [4.142, 0.825, 19.513], [3.719, 5.212, 17.763], [9.149, 0.73, 23.625], [3.901, 8.745, 21.872], [0.399, 0.764, 21.673], [9.115, 4.891, 20.039], [9.26, 2.624, 16.646], [7.399, 6.023, 21.677], [2.176, 4.933, 19.957], [8.457, 9.532, 14.266], [9.15, 3.172, 23.685], [5.648, 5.982, 23.63], [5.513, 7.454, 12.909], [7.4, 2.027, 23.254], [9.111, 8.93, 18.079], [7.399, 8.745, 21.871], [2.148, 0.728, 23.624], [3.899, 2.023, 23.256], [2.23, 3.762, 17.867], [2.056, 10.356, 19.919], [5.69, 10.013, 20.134], [6.778, 2.705, 14.026], [6.644, 9.457, 14.963], [0.612, 7.503, 15.434], [2.139, 1.721, 10.992], [7.915, 8.387, 12.287], [3.91, 3.535, 15.603], [10.021, 8.008, 11.696], [7.327, 9.994, 17.964], [8.792, 3.564, 13.035], [10.453, 1.056, 16.014], [3.004, 2.193, 15.021], [9.394, 6.31, 15.752], [7.019, 4.532, 13.783], [3.191, 2.322, 18.715], [3.763, 0.474, 15.251], [4.039, 5.776, 15.622], [9.114, 4.59, 11.084], [4.849, 9.195, 13.801], [9.362, 9.441, 16.059], [2.098, 6.128, 15.57], [1.734, 9.448, 16.23]]}, "structure_after_r2SCAN": {"cell_angstrom": [10.5, 10.5, 29.0], "elements": "O O O O O O Si O O O O Si O Si O O O O O O Si Si O O O Si O O Si Si O O Si O O O Si Si O O O Si O Si O Si O O O O O Si Si Si O O Si Si O Si O Si O Si O O O Si O O O Si O Hf Hf O O Hf O Hf Hf O O Hf O O Hf O O O O O Hf Hf Hf O O O O O O Hf O Hf O O O Hf O Hf O Hf Hf Hf O O Hf O O O O O O Hf O O O O O O O O Hf O O O Hf Hf O O Hf Hf O O O O Lu O O O Lu O O Lu Ti O Ti O O Lu Lu Lu O O O", "tags": "011100101001001010101011100101000010110010110100011001110010010011011101122211221122222221111111222122221222111221111121211112221121122121222111111111111111111111111", "positions_angstrom": [[5.513, 0.102, 5.624], [9.392, 0.775, 9.88], [0.162, 6.171, 12.32], [6.288, 7.189, 10.426], [1.048, 9.253, 6.388], [4.401, 6.578, 8.512], [4.358, 3.455, 9.716], [0.268, 1.223, 5.583], [7.985, 2.977, 10.276], [9.171, 1.807, 7.569], [7.974, 6.078, 5.455], [3.63, 1.571, 11.715], [6.774, 4.021, 6.433], [9.333, 6.546, 8.196], [7.891, 1.14, 12.102], [2.059, 8.61, 8.701], [9.381, 6.49, 9.818], [5.366, 3.629, 8.515], [1.177, 4.242, 11.142], [2.837, 3.448, 9.074], [5.091, 7.704, 9.473], [8.251, 4.642, 6.233], [4.418, 4.582, 10.905], [7.538, 5.794, 12.227], [3.591, 2.876, 12.858], [6.03, 10.327, 8.638], [4.247, 4.987, 6.47], [6.701, 0.414, 9.989], [10.263, 1.562, 8.721], [2.341, 8.244, 10.252], [8.074, 7.434, 7.642], [4.642, 2.486, 6.216], [9.298, 1.867, 5.949], [9.106, 3.44, 5.511], [10.158, 8.732, 13.607], [2.879, 0.58, 6.123], [7.947, 1.38, 10.471], [1.582, 5.713, 11.751], [4.71, 0.629, 8.097], [7.489, 8.835, 5.528], [4.162, 0.273, 12.373], [4.408, 0.924, 6.507], [2.096, 6.63, 10.533], [2.405, 10.3, 14.663], [7.22, 0.104, 7.584], [8.043, 6.39, 16.258], [5.75, 8.758, 8.401], [9.016, 5.047, 7.623], [2.831, 7.26, 6.567], [1.505, 1.057, 14.158], [1.279, 9.028, 11.118], [1.318, 0.357, 6.503], [1.547, 7.996, 7.294], [1.674, 3.056, 10.142], [5.693, 7.699, 18.701], [2.798, 5.42, 12.8], [7.268, 7.373, 6.208], [4.265, 6.544, 6.89], [2.733, 8.957, 13.884], [5.257, 3.793, 6.902], [1.049, 0.831, 8.04], [4.048, 4.439, 12.477], [5.643, 7.14, 6.248], [7.098, 10.354, 5.972], [4.636, 2.108, 10.553], [3.964, 8.428, 10.399], [0.276, 7.023, 7.576], [8.135, 2.192, 13.335], [5.233, 4.884, 13.446], [0.269, 2.94, 9.369], [8.124, 0.929, 5.311], [6.764, 7.28, 11.993], [8.961, 2.444, 19.28], [0.517, 2.444, 23.033], [0.517, 7.699, 23.031], [5.77, 3.597, 23.454], [6.948, 5.708, 15.224], [7.462, 6.501, 19.289], [9.271, 8.849, 23.456], [9.268, 10.284, 21.927], [0.28, 1.429, 19.451], [9.261, 10.422, 19.782], [2.262, 8.846, 23.457], [7.517, 7.7, 23.036], [7.516, 1.195, 21.446], [4.016, 1.195, 21.444], [2.267, 5.033, 21.934], [5.768, 8.848, 23.463], [9.268, 6.406, 23.404], [5.812, 5.385, 19.843], [4.109, 10.151, 17.839], [9.106, 7.741, 19.301], [4.098, 6.453, 19.298], [2.146, 9.498, 18.053], [7.363, 1.132, 19.333], [7.973, 5.388, 17.575], [7.52, 3.921, 21.64], [4.017, 6.446, 21.449], [0.52, 6.438, 21.451], [2.525, 7.854, 19.158], [0.519, 3.912, 21.642], [4.016, 7.697, 23.035], [5.764, 1.157, 23.401], [2.266, 10.282, 21.926], [1.684, 2.734, 16.107], [0.517, 9.162, 21.633], [2.27, 6.404, 23.406], [5.769, 5.037, 21.93], [0.319, 10.776, 17.825], [5.832, 9.051, 17.106], [0.804, 3.101, 18.622], [5.767, 10.285, 21.932], [9.271, 5.035, 21.933], [9.512, 3.977, 18.038], [4.708, 8.084, 15.843], [7.612, 7.783, 17.029], [0.586, 6.643, 19.232], [5.898, 2.264, 18.842], [2.265, 3.594, 23.462], [0.52, 8.14, 17.704], [4.018, 3.92, 21.645], [8.963, 1.162, 14.268], [0.535, 5.383, 17.717], [4.262, 1.217, 19.262], [3.85, 5.573, 17.552], [9.266, 1.154, 23.4], [4.018, 9.168, 21.646], [0.516, 1.188, 21.448], [9.266, 5.276, 19.807], [9.332, 2.909, 16.455], [7.516, 6.447, 21.452], [2.278, 5.321, 19.727], [8.488, 9.665, 14.213], [9.268, 3.596, 23.459], [5.765, 6.406, 23.404], [5.519, 7.496, 12.954], [7.518, 2.451, 23.029], [9.222, 9.268, 17.96], [7.516, 9.168, 21.645], [2.266, 1.152, 23.398], [4.016, 2.447, 23.03], [2.346, 4.125, 17.565], [2.174, 10.742, 19.695], [5.799, 10.427, 19.917], [6.789, 2.817, 14.005], [6.669, 9.622, 15.03], [0.695, 7.736, 15.339], [2.137, 1.771, 11.015], [7.874, 8.457, 12.279], [3.879, 3.797, 15.567], [10.006, 8.079, 11.647], [7.445, 10.313, 17.779], [8.796, 3.643, 12.964], [10.506, 1.31, 15.837], [3.043, 2.409, 14.928], [9.401, 6.591, 15.501], [7.049, 4.647, 13.74], [3.306, 2.705, 18.458], [3.785, 0.672, 15.089], [4.109, 6.05, 15.427], [9.12, 4.621, 11.028], [4.863, 9.282, 13.806], [9.437, 9.654, 15.928], [2.135, 6.289, 15.467], [1.749, 9.741, 16.046]]}, "run_times": ["melt and quench of 2 cells with the learned potential PET-MAD, 64 runs (165 atoms): 2,186 to 5,502 s each on 4 vCPUs (AMD EPYC, Intel Xeon).", "r²SCAN relaxation, 128 runs (165 atoms): 105 to 862 s each on 16 vCPUs (AMD EPYC, Intel Xeon).", "HSE06 single point, 4 runs (165 atoms): 472 to 562 s each on 16 vCPUs (AMD EPYC)."]}